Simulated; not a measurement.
{"formula": "Sr2Cu2CoO2Se2", "space_group": "I4/mmm", "property": "electronic permittivity and Born charges", "method": {"name": "HSE06 perturbation theory, with the ions held, on the structure from r²SCAN, in its magnetic order and averaged over that order's domains", "program": "dft", "known_error": "In our tests of HSE06 on 15 magnetic insulators, beside four in which it gave no value or didn't finish, the electronic permittivity was typically 6% from the measured one, and no crystal's mean error was much over 10%, except in two compounds of Eu, whose values were 20 and 51% too high."}, "notes": ["The structure's stability wasn't tested in HSE06.", "The remaining notes are on the crystal's structure and ground state.", "r²SCAN can choose the wrong magnetic order, or give one to a crystal that really has none."], "caution": "Some of these results are doubtful; see the notes after them.", "values": {"electronic_permittivity": null, "refractive_index": null, "principal_refractive_indices": null, "birefringence": null, "reflectance_below_the_gap": null, "electronic_polarisability_Å3_per_formula_unit": null, "electronic_permittivity_tensor": null, "born_charges_e": null}, "structure": {"cell": {"a": 4.031, "c": 18.382}, "sites": [["Sr", "4e", 0, 0, 0.4119], ["Cu", "4d", 0, 0.5, 0.25], ["Co", "2a", 0, 0, 0], ["O", "4c", 0, 0.5, 0], ["Se", "4e", 0, 0, 0.1689]], "relaxed_in": "r²SCAN", "starting_structure": "a measured one from the Crystallography Open Database"}, "ground_state": {"method": "r²SCAN", "program": "dft", "energy_above_hull_meV_per_atom": 36, "magnetic_order": "antiferromagnetic"}, "notes_on_the_results": {"notes": ["The numbers that follow are only as calculated, and are too unsure to count as results. The response to a field didn't converge with the k-points of our usual mesh, and a run on a finer one gave no result.", "Electronic permittivity ε∞, with the ions held: 5.99 in the plane of a and b and 5.85 along c, with a mean of 5.95. Well below the gap and above the vibrations, the mean gives a refractive index of 2.438, and the birefringence is 0.028, with the lower index for a field along c.", "Born charges in e, as means over directions: Sr +2.75, Cu +0.87 (principal values +0.56, +1.03 and +1.03), Co +2.34 (principal values +2.05, +2.49 and +2.49), O −2.69 (principal values −3.09, −2.64 and −2.34), Se −2.11.", "Where the gap without exact exchange is narrow or closed, as it is here, HSE06's electronic permittivity can be far off.", "The remaining notes are on the crystal's structure and ground state.", "Without a U, the gap in r²SCAN of a compound with moments on an open d shell can be several times too narrow."]}, "run_times": {"this_property": ["HSE06 single point (18 atoms, 36 k-points, spin-polarised): 77 s on 16 vCPUs (AMD EPYC).", "HSE06 DFPT permittivity and Born charges with their ground state (18 atoms, 36 k-points, spin-polarised): 31 min on 32 vCPUs (AMD EPYC).", "PBEsol+U single point, 4 runs (18 atoms, spin-polarised): from 9 s (20 k-points, light settings) to 15 s (36 k-points) on 4 vCPUs (AMD EPYC), summing to 45 s.", "PBEsol+U single point (18 atoms, 160 k-points, spin-polarised): 21 s on 16 vCPUs (AMD EPYC).", "PBEsol+U search for the lowest filling of the orbitals, 2 runs (18 atoms, 15 k-points, spin-polarised, light settings): 5 to 55 s each on 4 vCPUs (AMD EPYC).", "PBEsol+U single point with band energies, 2 runs (18 atoms, 160 k-points, spin-polarised): 20 s (bands at 4 k-points) and 41 s (bands at 99 k-points) on 16 vCPUs (AMD EPYC).", "HSE06 DFPT permittivity and Born charges with their ground state, unfinished (18 atoms, 100 k-points, spin-polarised): 10 h on 32 vCPUs (Intel Xeon).", "Together these used 337 vCPU-hours."]}}